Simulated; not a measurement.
{"material": "amorphous B₄₁Si₃₂P₂₇ oxide", "family": "silicate glasses and oxynitrides", "design": {"base": "B", "second": "Si", "second_percent": 32, "third": "P", "third_percent": 27, "fourth": null, "fourth_percent": 0, "nitrogen": 0}, "nominal_atomic_percent": {"B": 13.99, "O": 65.87, "P": 9.22, "Si": 10.92}, "method": "One cell of this glass, which learned potentials quenched from the melt and DFT then relaxed. One cell's values scatter about the glass's. Springs kept the hot anions from pairing. So fast a quench leaves more disorder than a real glass has, and the composition may really crystallise or unmix. VASP then calculated the cells in r²SCAN+rVV10 at one k-point, without spin. A cell counts as relaxed if no force is over 0.15 eV/Å. A learned potential proposes how the ions follow a strain or a field, and directions in which it slides are pinned. That can leave one cell's modulus a fifth too high. The moduli are Voigt's averages, an upper bound. Neighbours are counted within 1.32 times the cation's usual distance to its three nearest anions, and their means are over the cations. The mean bond length averages each kind of bond's median. The formation energy is from the elements' crystals and molecules, whose runs had their own cutoff and k-meshes, with no correction. The electrons' responses are plain r²SCAN's. The spectrum is of independent electrons on a finer mesh, with the empty bands raised by HSE06's shift. Tauc's line is fitted where α is 30,000 to 200,000 per cm, and no gap is given where it ends well below the cells' lowest transitions. The index is at 633 nm, from ε∞ in a finite field, with that spectrum's dispersion.", "check_against_measurements": {"summary": "Against measurements on dense films and bulk glasses of oxides and oxynitrides, this method's mean error, and its root-mean-square error in a change, were: density 1% low and 5% (45 cases); Young's modulus 18% low and 21% (29 cases); index 1% high and 3% (34 cases); dielectric constant κ 3% low and 37% (76 cases); Tauc gap 13% low and 23% (31 cases, and 1 with no value). Over amorphous materials of all sorts, they were 1% high and 2% for 50 bond lengths, and 1% high and 13% for 53 coordination numbers. No formation energy or thermal conductivity was compared.", "properties": {"density": {"bar": "met", "least_change_taken_as_resolved": "12%"}, "Young's modulus": {"bar": "missed, with an error in a change of 21% (23% among films), against a bar of 11% and 64% for predicting no change", "least_change_taken_as_resolved": "26%"}, "refractive index": {"bar": "missed, with an error in a change of 4.1% among films, against a bar of 3.5% and 19% for predicting no change", "least_change_taken_as_resolved": "7%"}, "dielectric constant κ": {"bar": "missed, with an error in a change of 37% (45% among films), against a bar of 15% and 90% for predicting no change", "least_change_taken_as_resolved": "57%"}, "Tauc gap": {"bar": "missed, with an error in a change of 23%, against a bar of 9% and 39% for predicting no change", "least_change_taken_as_resolved": "26%"}, "mean bond length": {"bar": "missed, with an error in a change of 2.7% among films, against a bar of 2% and 22% for predicting no change", "least_change_taken_as_resolved": "4%"}, "mean coordination number": {"bar": "missed, with an error in a change of 13% (15% among films), against a bar of 10% and 69% for predicting no change", "least_change_taken_as_resolved": "17%"}}}, "atoms_in_the_cell": {"B": 13, "O": 64, "P": 9, "Si": 11}, "density_g_per_cm3": 2.375, "youngs_modulus_gpa": 58.978, "mean_coordination": 3.727, "mean_bond_length_angstrom": 1.514, "formation_energy_ev_per_atom": -2.593, "static_dielectric_constant": 4.361, "refractive_index": 1.517, "tauc_gap_ev": 7.613, "bulk_modulus_gpa": 46.107, "shear_modulus_gpa": 22.916, "electronic_dielectric_constant": 2.278, "hse06_gap_between_levels_at_gamma_ev": 6.904, "failures": [], "structure_from_the_learned_potential": {"cubic_cell_side_angstrom": 10.672, "positions_angstrom": {"B": [[5.417, 5.893, 8.409], [5.279, 0.828, 1.68], [6.922, 3.265, 7.137], [1.686, 6.994, 8.618], [2.631, 5.21, 2.591], [1.832, 4.704, 4.827], [7.217, 8.779, 0.869], [2.894, 3.284, 9.206], [0.354, 1.022, 7.955], [7.438, 1.939, 0.864], [7.212, 10.527, 5.063], [1.317, 1.178, 1.835], [5.429, 4.862, 6.103]], "O": [[7.95, 3.092, 1.682], [2.115, 4.612, 6.148], [4.852, 0.186, 0.244], [0.665, 7.064, 7.726], [9.937, 9.803, 10.139], [8.462, 8.336, 1.096], [10.23, 1.178, 6.865], [5.578, 5.717, 4.813], [8.521, 1.289, 0.197], [0.226, 0.775, 1.176], [4.875, 10.567, 2.715], [4.591, 3.78, 5.717], [6.64, 1.07, 1.641], [2.34, 10.224, 5.335], [3.509, 3.194, 8.032], [5.719, 4.559, 9.09], [4.098, 0.449, 7.147], [9.542, 7.29, 9.626], [7.576, 6.949, 3.817], [6.18, 4.979, 1.72], [6.762, 4.392, 6.454], [4.869, 5.704, 7.146], [10.551, 10.56, 4.521], [1.566, 3.61, 9.26], [8.773, 6.606, 7.18], [6.279, 2.098, 6.876], [0.389, 4.602, 0.623], [6.52, 2.589, 10.433], [6.114, 0.302, 8.69], [2.668, 7.933, 8.633], [6.165, 10.366, 5.926], [10.587, 1.381, 9.193], [3.258, 4.402, 1.621], [7.887, 8.91, 7.781], [4.538, 6.516, 9.422], [5.348, 8.09, 4.062], [3.418, 8.073, 0.441], [1.954, 6.319, 2.258], [1.434, 8.672, 3.398], [10.239, 4.971, 8.888], [6.648, 6.751, 8.423], [8.853, 4.754, 4.326], [6.24, 8.564, 1.753], [0.343, 7.979, 1.063], [6.749, 7.58, 6.039], [2.801, 4.851, 3.89], [10.219, 6.916, 3.362], [6.928, 9.437, 10.353], [9.92, 4.061, 6.528], [4.439, 2.098, 1.823], [7.203, 9.873, 3.871], [1.958, 2.325, 1.36], [0.562, 4.519, 4.339], [1.699, 6.034, 9.621], [8.205, 0.7, 5.386], [7.846, 4.674, 10.431], [2.55, 2.102, 5.854], [8.654, 5.498, 1.861], [7.722, 3.298, 8.32], [1.628, 0.535, 7.79], [3.632, 2.972, 10.329], [4.757, 9.022, 9.162], [9.905, 2.468, 4.548], [1.828, 0.586, 2.933]], "P": [[6.917, 3.763, 9.552], [7.511, 7.543, 7.445], [9.963, 3.944, 5.081], [3.821, 7.82, 9.74], [7.525, 4.536, 1.362], [3.363, 2.926, 1.184], [5.628, 10.116, 9.861], [0.742, 4.78, 9.897], [6.283, 7.019, 4.672]], "Si": [[8.876, 6.059, 3.352], [3.233, 3.46, 6.449], [5.684, 0.645, 7.136], [5.867, 9.366, 3.094], [9.946, 0.707, 10.515], [9.761, 1.026, 5.343], [9.934, 6.468, 8.303], [2.636, 0.62, 6.513], [1.377, 10.15, 4.033], [9.767, 8.362, 0.124], [0.838, 7.464, 2.504]]}}, "structure_relaxed_by_dft": {"cubic_cell_side_angstrom": 10.7, "positions_angstrom": {"B": [[5.442, 5.912, 8.43], [5.291, 0.824, 1.673], [6.94, 3.267, 7.154], [1.69, 6.995, 8.658], [2.626, 5.231, 2.602], [1.834, 4.722, 4.851], [7.222, 8.773, 0.87], [2.91, 3.304, 9.233], [0.363, 1.026, 7.975], [7.452, 1.947, 0.857], [7.236, 10.552, 5.088], [1.32, 1.171, 1.816], [5.448, 4.874, 6.115]], "O": [[7.944, 3.109, 1.685], [2.123, 4.63, 6.175], [4.859, 0.18, 0.237], [0.672, 7.064, 7.759], [9.93, 9.829, 10.184], [8.467, 8.318, 1.079], [10.269, 1.208, 6.882], [5.615, 5.735, 4.827], [8.544, 1.32, 0.188], [0.209, 0.784, 1.18], [4.892, 10.59, 2.717], [4.6, 3.799, 5.727], [6.653, 1.067, 1.62], [2.348, 10.262, 5.333], [3.514, 3.215, 8.051], [5.755, 4.579, 9.106], [4.11, 0.46, 7.154], [9.574, 7.308, 9.643], [7.597, 6.971, 3.822], [6.192, 5.009, 1.69], [6.784, 4.396, 6.469], [4.894, 5.716, 7.163], [10.589, 10.626, 4.531], [1.575, 3.613, 9.3], [8.797, 6.621, 7.212], [6.292, 2.1, 6.904], [0.386, 4.602, 0.627], [6.532, 2.602, 10.446], [6.113, 0.288, 8.715], [2.673, 7.94, 8.682], [6.194, 10.383, 5.961], [10.624, 1.36, 9.221], [3.241, 4.381, 1.655], [7.903, 8.926, 7.799], [4.555, 6.536, 9.436], [5.38, 8.115, 4.092], [3.456, 8.084, 0.445], [1.953, 6.34, 2.252], [1.412, 8.708, 3.397], [10.273, 4.974, 8.929], [6.673, 6.772, 8.442], [8.886, 4.791, 4.347], [6.26, 8.577, 1.778], [0.336, 7.999, 1.056], [6.793, 7.576, 6.055], [2.793, 4.899, 3.91], [10.242, 6.933, 3.346], [6.918, 9.443, 10.388], [9.941, 4.114, 6.548], [4.45, 2.101, 1.814], [7.215, 9.914, 3.884], [1.987, 2.289, 1.301], [0.563, 4.509, 4.364], [1.708, 6.026, 9.658], [8.24, 0.679, 5.423], [7.874, 4.673, 10.456], [2.56, 2.117, 5.869], [8.667, 5.496, 1.868], [7.741, 3.309, 8.344], [1.638, 0.54, 7.794], [3.661, 3.02, 10.357], [4.761, 9.038, 9.185], [9.886, 2.499, 4.589], [1.832, 0.59, 2.924]], "P": [[6.939, 3.773, 9.573], [7.537, 7.559, 7.467], [9.981, 3.972, 5.106], [3.839, 7.834, 9.768], [7.536, 4.552, 1.356], [3.375, 2.928, 1.177], [5.632, 10.131, 9.885], [0.749, 4.78, 9.933], [6.314, 7.038, 4.688]], "Si": [[8.895, 6.08, 3.352], [3.242, 3.476, 6.466], [5.699, 0.644, 7.159], [5.883, 9.39, 3.109], [9.961, 0.71, 10.545], [9.784, 1.045, 5.369], [9.961, 6.467, 8.329], [2.647, 0.628, 6.517], [1.376, 10.189, 4.033], [9.78, 8.377, 0.12], [0.839, 7.489, 2.497]]}}, "run_times": ["melt and quench on the learned potential PET-MAD-S 1.6 (with VASP's single points, to correct its pressure), 6 runs (97 to 103 atoms): 6,038 to 16,814 s each on 4 vCPUs (AMD EPYC).", "r²SCAN+rVV10 relaxation in VASP, 6 runs (97 to 103 atoms): 544 to 1,540 s each on 16 vCPUs (AMD EPYC, Intel Xeon).", "r²SCAN response to a field in VASP, 4 runs (97 to 103 atoms): 920 to 2,825 s each on 16 vCPUs (AMD EPYC, Intel Xeon).", "r²SCAN+rVV10 force constants in VASP, 4 runs (97 to 103 atoms): 469 to 687 s each on 16 vCPUs (AMD EPYC, Intel Xeon).", "r²SCAN+rVV10 elastic constants in VASP, 6 runs (97 to 103 atoms): 651 to 931 s each on 16 vCPUs (AMD EPYC, Intel Xeon).", "HSE06 levels in VASP, 4 runs (97 to 103 atoms): 109 to 173 s each on 16 vCPUs (AMD EPYC, Intel Xeon).", "r²SCAN optical spectrum in VASP, 4 runs (97 to 103 atoms): 466 to 997 s each on 16 vCPUs (AMD EPYC, Intel Xeon).", "r²SCAN response to a field in VASP (again, by damped steps, as the Born charges had missed their sum rule), 2 runs (102 to 103 atoms): 1,973 to 2,291 s each on 16 vCPUs (AMD EPYC)."]}